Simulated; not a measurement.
{"formula": "Sc6MgNi2", "space_group": "Immm", "property": "optical response and colour of a metal", "method": {"name": "r²SCAN", "program": "dft", "known_error": "In our tests on 21 metals, its reflectance near 633 nm missed the measured one by 4 percentage points in the median, but by 19 to 28 in copper, TiN and AuAl₂, and in an earlier test by 38 in VN."}, "notes": ["The spectrum is that of independent particles, without local fields or spin–orbit coupling. The free electrons' damping isn't calculated, but taken as 0.1 eV. The transitions between bands are smeared by 0.1 eV, and their lifetimes, which would smooth peaks and dips, are left out.", "A reflectance is a flat surface's at normal incidence, and the colour is that of its mirror reflection in daylight. They and ε are means over polarisations. The film is free-standing and has that mean ε, and the sunlight is AM1.5G. The sphere is far smaller than the wavelength, and a value for a range is a mean over photon energy.", "The lowest plasmon is taken as the first energy at which ε₁ rises through zero with an ε₂ under 2, or under 5 if that zero is sharp. The strongest peak of energy loss can lie far higher. Over 8 eV ε₁ often grazes zero, so the plasmon can be many eV wide, and another zero could have counted. Its energy hasn't been tested against measurement."], "values": {"unscreened_plasma_energy_of_free_electrons_eV": 1.5, "least_unscreened_plasma_energy_over_polarisations_eV": 1.34, "polarisation_of_plasmon_and_onset": "along a", "lowest_plasmon_eV": 12.76, "interband_onset_eV": null, "reflectance_percent": {"450 nm": 50, "550 nm": 51, "633 nm": 54, "650 nm": 54}, "permittivity_at_633_nm": {"ε1": -3.4, "ε2": 16}, "interband_ε2": {"0.5 eV": 55, "0.75 eV": 52, "1 eV": 42, "1.25 eV": 31, "1.5 eV": 25, "2 eV": 16, "3 eV": 10, "5 eV": 5.2}, "plasmonic_quality_−ε1/ε2_at_633_nm": 0.21, "colour_CIELAB": {"L*": 77, "a*": 1, "b*": 1, "C*": 2}, "sunlight_absorbed_by_an_opaque_piece_percent": 42, "daylight_through_a_10_nm_film_percent": 30, "width_of_hyperbolic_range_eV": 0.0, "absorption_of_a_small_sphere_in_water_um2_per_um3": {"400 to 700 nm": 20, "700 to 1350 nm": 5.6}, "mean_interband_ε2_from_800_to_2500_nm": 40}, "structure": {"cell": {"a": 8.807, "b": 8.989, "c": 9.4}, "sites": [["Sc", "8l", 0, 0.2101, 0.2336], ["Sc", "8m", 0.3005, 0, 0.3207], ["Sc", "8n", 0.2891, 0.1862, 0], ["Mg", "2a", 0, 0, 0], ["Mg", "2c", 0.5, 0.5, 0], ["Ni", "4g", 0, 0.3521, 0], ["Ni", "4j", 0.5, 0, 0.1248]], "relaxed_in": "r²SCAN", "starting_structure": "a calculated one from the Alexandria database"}, "ground_state": {"method": "r²SCAN", "program": "dft", "energy_above_hull_meV_per_atom": 26, "magnetic_order": "none"}, "notes_on_the_results": {"notes": ["The free electrons' plasma energy is 1.50 eV (1.8 along a, 1.4 along b and 1.3 along c). The plasmon is given for light polarised along a, where the crystal conducts best. That polarisation's ε₁ first rises through zero at 1.92 eV, but with an ε₂ of 13 that is too damped to count as a plasmon. The lowest zero that is sharp, or has little loss, is the plasmon at 12.76 eV.", "Up to 8 eV, the mean ε₂ of the transitions between bands has a local peak of 5.4 at 6.5 eV. For light polarised along a, the ε₂ of the transitions between bands is already over 1 at 0.3 eV, the lowest energy that is looked at, so no onset is given. A clear window, in which it stays under 1 just above the plasmon, is looked for only where the plasmon lies under 5 eV.", "At 633 nm, by axis, ε is 0.07 + 13i along a, −3.3 + 16i along b and −7.0 + 19i along c. Depending on the polarisation, it reflects 47% along a, 55% along b and 61% along c, a contrast of 14 points.", "The absorption of a small sphere of it in water has no strong, clear peak between 0.5 and 5 eV, but rises to 84 μm² per μm³ by 5 eV. The sphere's plasmon needs ε₁ near −3.5 and a small ε₂.", "From 0.3 eV, the lowest energy that is looked at, to 1.02 eV, ε₁ is negative for one polarisation and positive for another, and that is the widest of several such stretches. But to count as hyperbolic it has to be larger in size than ε₂ in both, and no such range is 0.05 eV wide. Within that stretch it comes nearest at 0.52 eV, where ε is −13 + 53i along a, 2.9 + 49i along b and 14 + 58i along c."]}, "run_times": {"this_property": ["r²SCAN single point with independent-particle optics (18 atoms, 192 k-points, 48-point k-mesh for the optics, 299 bands, k·p interpolation between the k-points): 59 s on 16 vCPUs (AMD EPYC)."]}}